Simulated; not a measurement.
{"compound": "Sn(C10H18P2)", "formula": "C10H18P2Sn", "g_per_mol": 318.9, "ligands_with_charges_guessed_from_their_bond_lengths": {"C10H18P2": "CC(C)(C)C1=PC(C(C)(C)C)=P1, bound by 2 C and 2 P"}, "crystal": "The start is a measured structure (at 173 K, Francis and Hitchcock, 2002, doi:10.1039/b110228c; COD 7114548). As it's used here, it's in C2/c and is made of molecules, with 2 C10H18P2Sn in a primitive cell.", "method": "Plane-wave PAW DFT in VASP 6.6.1, at 520 eV, without spin–orbit coupling. rev-vdW-DF2 relaxed the crystal, with its cell and in its starting symmetry unless a mode at Γ proved clearly unstable, and the free molecule. r²SCAN-D4, r²SCAN+rVV10 and, in all but the dearest crystals, PBE0-D4 are single points on those structures. The compound is taken to stay this crystal and to evaporate whole: melting, other crystal forms, the loss of a ligand and decomposition weren't calculated, so a value doesn't show that it can be sublimed. Each molecule is in a cube that keeps it over 9 Å from its images, with a dipole correction. The crystal's k-mesh is 3×2×2 for its energies, in a primitive cell of 6.0×10.3×10.6 Å. PBE0's exact exchange is cut off at 7 Å in both phases. No larger or smaller molecule was tried in the vapour. Every method shares rev-vdW-DF2's harmonic vibrations. The crystal has no thermal expansion or disorder, which overstates the entropy of sublimation and the pressure. The gas is ideal, with one conformer and any mirror image. Above its melting point the real pressure is the liquid's, which is lower. The vibrations come from finite differences, of 0.015 Å in the gas and 0.015 Å in the crystal, in a cell of 186 atoms at one k-point, with Phonopy and no dipole–dipole correction. Imaginary modes count as real, and none as under 8 cm⁻¹. By our own approximation, each group that can turn has a weak further spring, so that its entropy tends to a free rotor's and doesn't grow without limit.", "known_errors": ["In a check against measurements, rev-vdW-DF2 met our marks for enthalpies and temperatures, but missed our mark for changes between like compounds. They're mostly halides, carbonyls, cyclopentadienyls and β-diketonates, with no amide or alkoxide. Some vibrations, single points and gases' shapes were redone after its first scores.", "On 69 measured crystals the enthalpy's mean error was 13% in rev-vdW-DF2, 13% in r²SCAN-D4, 19% in r²SCAN+rVV10 and 11% in PBE0-D4, with biases of +8%, +3%, +17% and +3%. Part of that is the measurements', as two of one compound differ by 13% on average, in the 39 that have several. In rev-vdW-DF2 the change between 92 like pairs was off by 14 kJ/mol (81% of its mean size), with the right sign in 40 of the 53 changes of 10 kJ/mol or more.", "On 29, the kelvins at which a measured pressure is reached were off by 8%, 12%, 8% and 12%, in that order of methods, and the pressures by a mean 1.0, 1.6, 1.0 and 1.7 powers of ten. For the 16 metal-organics, hypothetical packings included, log10 of the calculated pressure over the measured one averaged +1.2, +1.9, +0.1 and +2.4, and 9 M(acac)3's entropies of sublimation were 12 to 20% too high, which r²SCAN+rVV10's high enthalpies offset.", "Hypothetical packings were off by 24% in 25 enthalpies and 15% in 6 temperatures, in rev-vdW-DF2. The worst temperature, ZrBr4's, was off by -44%.", "A second DFT program, our DFT code, repeated 44 early crystals' static energies on the same structures. It differed by a mean 1.5% in r²SCAN+rVV10, but was always lower in rev-vdW-DF2: by 4 to 7% for compounds with carbon, and by up to 18% for halides.", "In small crystals, 680 eV (six tested) or finer grids (five) moved the static energies by 0.6% at most. Another 3 Å on the least vacuum and the mesh's least repeat (eleven) moved them by up to 0.3%, or 2% in SbI3. A larger cell for the vibrations moved six crystals' entropies by up to 1.6%, and their lowest optical modes by up to 7%, but in 39 whose first cell had forces of over 0.04 eV/Å it moved the entropy by up to 6%, and in 17 of those a low mode by 10 to 58%. ", "For a random 30 early molecules of over 35 atoms, a longer search of the gas's shapes, from another seed, gained at most 0.6 kJ/mol (0.3% of the static energy). "], "spin": {"net_unpaired_electrons": "0", "about": "No other spin of the crystal's own molecule was calculated."}, "sublimation": [{"change": "Sn(C10H18P2), crystal → Sn(C10H18P2), gas", "static_energy_kJ_per_mol": {"rev-vdW-DF2": 106.0, "r²SCAN-D4": 92.1, "r²SCAN+rVV10": 107.4, "PBE0-D4": 100.6, "range": "15.3 kJ/mol, 15% of their mean size"}, "enthalpy_at_298_K_kJ_per_mol": {"rev-vdW-DF2": 102.9, "r²SCAN-D4": 89.0, "r²SCAN+rVV10": 104.3, "PBE0-D4": 97.5, "range": "15.3 kJ/mol, 16% of their mean size"}, "entropy_at_298_K_and_1_bar_J_per_mol_K": 203, "zero_point_change_kJ_per_mol": -0.6}], "vapour_pressure_over_the_crystal": {"°C": [25, 75, 125, 175], "log10_Pa": {"r²SCAN-D4": [0.0, 2.3, 3.9, 5.2], "r²SCAN+rVV10": [-2.6, 0.0, 1.9, 3.4], "PBE0-D4": [-1.5, 1.0, 2.8, 4.2]}, "K_at_which_it_is_133_Pa_(1_Torr)": {"rev-vdW-DF2": 399, "r²SCAN-D4": 345, "r²SCAN+rVV10": 405, "PBE0-D4": 378, "range": "60 K, 16% of their mean size"}}, "parts_of_the_first_static_energy_kJ_per_mol": {"parting_the_rigid_molecules_in_rev-vdW-DF2": 107.7, "their_relaxing_in_the_gas_in_rev-vdW-DF2": -1.8, "the_D4_term_of_r²SCAN-D4": 63.8, "the_D4_term_of_PBE0-D4": 112.4}, "in_rev-vdW-DF2": {"mean_bonds_Å": {"measured": {"Sn–P": 2.611, "Sn–C": 2.432}, "relaxed_crystal": {"Sn–P": 2.649, "Sn–C": 2.456}, "gas": {"Sn–P": 2.628, "Sn–C": 2.433}}, "crystal": {"density_g_per_cm3": 1.719, "short_contacts_between_molecules_Å": {"P···P": 3.63, "H···H": 2.27, "P···H": 3.0, "Sn···P": 3.95}, "lowest_optical_modes_at_Γ_cm-1": "30 32 33 46 50 59 62 62 64 73 75 82", "space_group": "C2/c", "hall_symbol": "-C 2yc", "cell_Å_and_degrees": [19.638, 5.976, 10.554, 90.0, 95.75, 90.0], "fractional_sites": "Sn 0.0000 0.0733 0.7500; P 0.5211 0.1930 0.6309; C 0.6514 0.9478 0.8680; C 0.6407 0.3103 0.9822; C 0.6791 0.3060 0.7617; C 0.6316 0.1967 0.8510; C 0.5578 0.2133 0.7949; H 0.7048 0.9307 0.9110; H 0.6468 0.8613 0.7753; H 0.6176 0.8637 0.9305; H 0.6940 0.2934 0.0252; H 0.6070 0.2325 0.0475; H 0.6280 0.4898 0.9753; H 0.6730 0.2274 0.6665; H 0.7331 0.2870 0.8001; H 0.6682 0.4861 0.7500"}, "gas": {"Sn(C10H18P2)": {"search": "The learned potential OrbMol-v2 relaxed 16 shaken starts, with any groups turned, and no other isomer tried. DFT relaxed the shape that it has in the crystal's start, and the potential's lowest. They ended within 0.3 kJ/mol.", "ligand_atoms_at_bonding_distance": "Sn has 2 C and 2 P", "dipole_D": 0.6, "symmetry_within_0.3_Å": {"symmetry_number": 2}, "lowest_modes_cm-1": "36 41 69 97 99 175 181 206 222 223 223 239", "structure_Å": "Sn 0.870 0.296 -1.100; P 0.264 -1.261 0.929; P -1.251 0.925 0.320; C 0.290 1.209 3.618; C 1.053 2.814 1.848; C 2.450 0.800 2.409; C -2.689 -0.881 -2.106; C -3.142 -2.181 -0.009; C -1.292 -2.896 -1.545; C 1.016 1.334 2.258; C -2.036 -1.682 -0.967; C 0.250 0.519 1.242; C -1.092 -0.807 -0.176; H 0.817 1.790 4.391; H 0.248 0.157 3.941; H -0.742 1.585 3.544; H 1.552 3.417 2.623; H 0.035 3.215 1.711; H 1.601 2.947 0.902; H 2.450 -0.268 2.682; H 2.985 1.350 3.199; H 3.013 0.912 1.469; H -3.211 0.009 -1.719; H -3.428 -1.501 -2.639; H -1.933 -0.544 -2.834; H -3.697 -1.333 0.421; H -2.707 -2.761 0.819; H -3.856 -2.826 -0.548; H -1.995 -3.568 -2.063; H -0.796 -3.475 -0.749; H -0.522 -2.580 -2.267"}}}, "doubts": ["Some of these results are doubtful; see the notes after them."], "notes_on_the_results": {"doubts": ["One k-point may be too few for the crystal's vibrations (its gap is 2.5 eV, and their cell has forces of up to 0.06 eV/Å), so the entropy and its lowest modes are less sure."]}, "run_times": ["r²SCAN single point on a molecule, to choose its spin, in VASP (31 atoms): 46 s on 16 vCPUs (Intel Xeon).", "rev-vdW-DF2 relaxation of a crystal and its cell in VASP (62 atoms): 441 s on 16 vCPUs (Intel Xeon).", "rev-vdW-DF2 force constants of a crystal by finite differences in VASP, 2 runs (186 atoms): 3,975 to 7,051 s each on 16 vCPUs (AMD EPYC, Intel Xeon).", "phonons and free energies from the force constants, in Phonopy (62 atoms): 5 s on 4 vCPUs (AMD EPYC).", "single points on a crystal, up to r²SCAN+rVV10, in VASP (62 atoms): 413 s on 16 vCPUs (AMD EPYC).", "single points on a crystal, up to PBE0, in VASP (62 atoms): 2,110 s on 16 vCPUs (AMD EPYC).", "rev-vdW-DF2 single point on a molecule in its crystal's shape, in VASP (31 atoms): 74 s on 16 vCPUs (AMD EPYC).", "a search of a molecule's shapes, with the learned potential OrbMol-v2 (31 atoms): 19 s on 8 vCPUs (Intel Xeon).", "rev-vdW-DF2 relaxation of a molecule in VASP, 2 runs (31 atoms): 327 to 387 s each on 16 vCPUs (Intel Xeon).", "rev-vdW-DF2 force constants of a molecule by finite differences in VASP, 2 runs (31 atoms): 1,490 to 1,597 s each on 16 vCPUs (Intel Xeon).", "single points on a molecule, up to r²SCAN+rVV10, in VASP (31 atoms): 353 s on 16 vCPUs (AMD EPYC).", "single points on a molecule, up to PBE0, in VASP (31 atoms): 176 s on 16 vCPUs (AMD EPYC)."]}